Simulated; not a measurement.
{"formula": "RbAsO2", "space_group": "Pbcm", "property": "effective masses", "method": {"name": "r²SCAN without spin–orbit coupling or phonons, as the bare bands' conductivity masses, averaged over each edge's carriers at 300 K", "program": "The DFT code and BoltzTraP2 26.3.1", "known_error": "We have no test on bands as narrow as its holes', whose masses depend strongly on the functional, and whose real carriers often hop as small polarons, while in our tests the electrons' masses of 12 semiconductors were 8% off HSE06's."}, "notes": ["A carrier's mass is the harmonic mean over directions.", "The distance to the next band is the least at one k-point, among the states within 0.1 eV of the edge.", "Values are capped at 50 mₑ. A heavier mass is only rough, and the interpolation's noise can make it far too light.", "Coordinates of k are in the reciprocal axes of the conventional cell.", "The remaining notes are on the crystal's structure and ground state.", "The gap in r²SCAN is typically 20 to 30% too narrow, by our tests."], "structure": {"cell": {"a": 7.433, "b": 7.807, "c": 5.486}, "sites": [["Rb", "4d", 0.139, 0.1011, 0.25], ["As", "4d", 0.3494, 0.6357, 0.25], ["O", "4c", 0.7688, 0.25, 0], ["O", "4d", 0.2236, 0.4558, 0.25]], "relaxed_in": "r²SCAN", "starting_structure": "a measured one from the Crystallography Open Database"}, "values": {"electron_mass_mₑ": 2.7, "electron_masses_by_direction_mₑ": {"along c": 1.8, "along b": 1.9, "along a": "over 50"}, "electron_density_of_states_mass_mₑ": 8.4, "effective_density_of_conduction_states_at_300_K_per_cm3": 6.1e+20, "conduction_bottom_at": "zone-boundary point k = (0, 0, 0.5)", "distance_to_the_next_conduction_band_eV": 0.0, "hole_mass_mₑ": 5.1, "hole_masses_by_direction_mₑ": {"along a": 3.5, "along c": 5.9, "along b": 8.0}, "hole_density_of_states_mass_mₑ": 8.9, "effective_density_of_valence_states_at_300_K_per_cm3": 6.6e+20, "valence_top_at": "zone-boundary point k = (0.5, 0, 0.5)", "distance_to_the_next_valence_band_eV": 0.0}, "ground_state": {"method": "r²SCAN", "program": "dft", "energy_above_hull_meV_per_atom": 0, "magnetic_order": "none"}, "notes_on_the_results": {"notes": ["The conduction band comes within 0.02 eV of its bottom at the zone-boundary point k = (0.5, 0, 0.5) too.", "Electrons, whose edge lies at the zone-boundary point k = (0, 0, 0.5): 1.76 mₑ along c, 1.95 along b and 81 along a, with a harmonic mean of 2.75. Their band comes within 0.02 eV of that edge at the zone-boundary point k = (0.5, 0, 0.5), where the gap counts as direct. Their density-of-states mass, with all bands and valleys, is 8.36 mₑ. Two bands meet at the edge.", "Two bands meet at the valence top."]}, "run_times": {"this_property": ["r²SCAN single point with band energies, 6 runs (16 atoms, 45 k-points): from 7 s (bands at 39 k-points) to 20 s (bands at 320 k-points) on 16 vCPUs (AMD EPYC), summing to 90 s.", "r²SCAN single point with band energies (16 atoms, 45 k-points, bands at 2 k-points): 7 s on 4 vCPUs (AMD EPYC).", "BoltzTraP2, band interpolation and Boltzmann transport (16 atoms, 8 bands, 694 irreducible k-points): 14 s on 4 vCPUs (AMD EPYC).", "Together these used 25 vCPU-minutes."]}}